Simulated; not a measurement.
{"formula": "ZrS2", "space_group": "P6_3mc", "property": "point defect", "of": {"defect": "Al on Zr's site"}, "method": {"name": "r²SCAN+rVV10 supercell at one k-point, searched from several starting structures in PBEsol, corrected for its size, and set against HSE06's band edges", "program": "VASP 6.6.1, with our DFT code for the band edges and the permittivity, and pydefect 0.10.1 for the correction", "known_error": "Twenty-four acceptors' levels were 0.26 eV from measured ones on average, and mostly too deep; formation energies were 0.5 eV off for Schottky and Frenkel pairs, nearly all in halides, and a like calculation of neutral oxygen vacancies was 0.8 eV off."}, "notes": ["Charges from +1 to −1 were calculated, in a supercell of 54 atoms whose images lie 11.0 Å apart. There, at one mean-value k-point, away from Γ, VASP relaxed nine defect structures with PBEsol, and then, with r²SCAN+rVV10, the best at each charge that the defect held. A relaxation stops, often at its first step in the second functional, once it is predicted to gain under 4 meV more in the first or 8 meV in the second, and that gain is counted. One that runs out of steps may have up to 50 meV left. The size correction (after Kumagai and Oba) uses a static permittivity of 5 to 43 by axis.", "This Al has no valence electron left to give once the defect's charge is −1, so at +1 the further holes are on the host's atoms. Only the nearest neighbours are listed, so longer bonds may be left out.", "The remaining notes are on the crystal's structure and ground state.", "The gap in r²SCAN+rVV10 is typically 20 to 30% too narrow, by our tests."], "caution": "Some of these results are doubtful; see the notes after them.", "values": {"host_band_gap_eV": 1.78, "stable_charges": [1, -1], "further_charges_may_be_stable": true, "transition_levels": [{"charges": "+1/-1", "above_valence_band_eV": 0.29, "below_conduction_band_eV": 1.49}], "formation_energy_with_fermi_level_at_valence_band_top_eV": {"+1": 1.39, "-1": 1.97}, "formation_energy_with_fermi_level_in_mid_gap_eV": 1.08, "growth_for_these_energies": {"favours_the_defect": "most", "chemical_potentials_from_elements_at_0_K_eV": {"Al": -2.58, "Zr": -4.61}, "in_equilibrium_with": ["solid ZrS₃ from the Materials Project", "solid Al₂S₃ from the Materials Project"]}}, "structure": {"cell": {"a": 3.677, "c": 11.854}, "sites": [["Zr", "2b", "1/3", "2/3", 0], ["S", "2a", 0, 0, 0.1216], ["S", "2b", "1/3", "2/3", 0.3785]], "relaxed_in": "r²SCAN+rVV10", "starting_structure": "a calculated one from the Open Quantum Materials Database"}, "ground_state": {"method": "r²SCAN+rVV10", "program": "our DFT code", "energy_above_hull_meV_per_atom": 0, "magnetic_order": "none"}, "notes_on_the_results": {"notes": ["Aligned by the mean electrostatic potential, HSE06's valence-band top lies 0.31 eV below r²SCAN+rVV10's, and its conduction-band bottom 0.19 eV above r²SCAN+rVV10's, whose gap is 1.29 eV with the supercell's settings. Unless it is said below, a deep level stays put while those edges move, so its depth changes by that edge's shift.", "The level (+1/−1) takes more than one electron at once, but there the charge 0 lies 0.05 eV higher with its hole self-trapped (and its self-interaction taken out), so near that a negative U isn't shown.", "At a charge of −1, it has 6 S at 2.46 Å, where Zr had 6 S at 2.57 Å. At a charge of +1, it has 6 S at 2.30 to 2.52 Å, where Zr had 6 S at 2.57 Å, and lies 0.5 Å off the site, and 2 S atoms have moved 0.7 Å towards the defect's site, and two S have formed a bond of 2.20 Å.", "The following capture's numbers are only for information, and aren't settled, since one of its two states is never stable. At a charge of 0 the defect can capture an electron from the conduction-band bottom, which frees 1.54 eV. The atoms then move, by 3.6 amu^½ Å in mass-weighted distance, and give 0.64 eV to phonons, so the emission peaks at 0.90 eV. Of that relaxation, 0.19 eV is the correction for the cell's size, mostly for the ions' polarisation beyond it. The motion and its forces are only those within the cell. By the forces that set off that motion, the phonons' mean energy is 28 meV, and so the Huang–Rhys factor is 23. That makes the band 0.32 eV wide at half its height in the cold, and 0.45 eV at 300 K. The two states' parabolas cross 0.31 eV up, which is the classical barrier to capture without light. Any error in HSE06's gap passes into these energies. This capture is at the level (0/−1), 0.24 eV above the valence-band top and 1.54 eV below the conduction-band bottom. That isn't among the levels above, since the state at a charge of 0 misses being stable by 0.05 eV where it comes nearest. In that state the hole traps itself. It is shared by two S, which close from 3.43 to 3.08 Å and hold 35% and 32% of its orbital.", "With the Fermi level at the valence-band top, the formation energy is 1.73 eV at a charge of 0. By these runs that charge is never stable."]}, "run_times": {"this_property": ["Our DFT code, r²SCAN single point, 2 runs (6 atoms): 6 s (72 k-points) and 8 s (400 k-points) on 4 vCPUs (AMD EPYC).", "Our DFT code, r²SCAN single point with band energies, 4 runs (6 atoms): from 6 s (72 k-points, bands at 24 k-points) to 9 s (72 k-points, bands at 64 k-points) on 4 vCPUs (AMD EPYC), summing to 30 s.", "Our DFT code, HSE06 single point with band energies (6 atoms, 192 k-points, bands at 1 k-point): 22 s on 16 vCPUs (AMD EPYC).", "Our DFT code, r²SCAN DFPT Γ-point phonons, permittivity and Born charges with their ground state (6 atoms, 192 k-points, 576-point k-mesh for the density and further k-points of its own for the field's response): 22 s on 16 vCPUs (AMD EPYC).", "pydefect, finite-size charge corrections, 12 runs: 2 to 4 s each on 4 vCPUs (AMD EPYC), summing to 36 s.", "Its runs, timed or not, include those on the perfect crystal, and any on an element, but not those behind its hull of competing phases."]}}